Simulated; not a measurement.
{"formula": "ReNCl4", "space_group": "I4", "property": "spin–orbit splittings at the band edges", "method": {"name": "r²SCAN with spin–orbit coupling", "program": "dft", "known_error": "In our tests on 11 semiconductors with no atom heavier than tellurium, r²SCAN's split-off energies were typically 5% under the measured ones (in Carrier and Wei, arXiv:cond-mat/0403409), while its gaps are usually too narrow, and its spin splittings have had only one test against measurement (Sakano et al., arXiv:1205.3005)."}, "notes": ["The bands, and so the gap, were made self-consistent with spin–orbit coupling, with no atom moved.", "Coordinates of k are in the reciprocal axes of the conventional cell.", "The remaining notes are on the crystal's structure and ground state.", "The gap of a halide in r²SCAN+rVV10 is typically 25 to 35% too narrow, by our tests."], "caution": "The crystal's structure or ground state is in some doubt; see the notes after the results.", "values": {"r²SCAN_gap_without_the_coupling_eV": 1.15, "r²SCAN_gap_with_the_coupling_eV": 1.14, "valence_top_at": "near k = (0.5, 0.5, 0.42)", "conduction_bottom_at": "near k = (0.02, 0.02, 0)", "valence_spin_splitting_meV": 9, "conduction_spin_splitting_meV": 7, "conduction_spin_splitting_coefficient_α_eV_Å": 0.15}, "structure": {"cell": {"a": 8.216, "c": 4.002}, "sites": [["Re", "2a", 0, 0, 0], ["N", "2a", 0, 0, 0.4161], ["Cl", "8c", 0.0756, 0.7351, 0.9121]], "relaxed_in": "r²SCAN+rVV10", "starting_structure": "a calculated one from the Materials Project"}, "ground_state": {"method": "r²SCAN+rVV10", "program": "dft", "energy_above_hull_meV_per_atom": 108, "magnetic_order": "none"}, "notes_on_the_results": {"notes": ["Without the coupling, neither edge is a threefold level that lies clear of the other bands, so no split-off energy is given.", "Spins at the valence edge: the band's two branches lie 9.2 meV apart. The edge is a valley away from the k-points at which time reversal makes them meet, so it has no linear coefficient.", "Spins at the conduction edge: the band's two branches lie 6.6 meV apart. The edge lies 0.022 Å⁻¹ from Γ, where time reversal makes them meet, and 1.7 meV lower than the band there. Near Γ they part by 2αk, with a linear coefficient α of 0.15 eV Å across [0 0 1] and next to nothing along it. The spins mix Rashba's pattern with a radial one. Their component along any one axis makes up at most 49% of their squared length, with each direction of k weighted by its splitting squared. Rashba's pattern makes up 51% of the spins' squared length, with the same weights.", "The remaining notes are on the crystal's structure and ground state.", "Learned potentials relaxed some other structures of this formula and put them higher, and DFT didn't calculate them, so one may still be lower."]}, "run_times": {"this_property": ["r²SCAN single point, 2 runs (6 atoms): 7 s (81 k-points) and 12 s (320 k-points) on 4 vCPUs (AMD EPYC).", "r²SCAN single point with band energies, 3 runs (6 atoms, 81 k-points): from 7 s (bands at 32 k-points) to 10 s (bands at 80 k-points) on 4 vCPUs (AMD EPYC), summing to 24 s.", "r²SCAN+SOC single point with band energies (6 atoms, 81 k-points, with a search for the band edges over many further k-points): 8 s on 16 vCPUs (AMD EPYC).", "Together these used 5.0 vCPU-minutes."]}}